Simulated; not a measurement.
{"material": "amorphous Hf₉₁Sc₉ oxynitride with 29% N", "nominal_atomic_percent": {"Hf": 33.61, "N": 18.29, "O": 44.78, "Sc": 3.32}, "how_its_cells_were_made": "The learned potential PET-MAD-S 1.6 cooled 6 melts of about 102 atoms (starting temperature 4400 to 4500 K) at 96 to 300 K/ps, with its pressure corrected to DFT's, to 45% of their starting temperature, and then to 300 K in a few ps. VASP, in r²SCAN+rVV10 without spin, then relaxed each glass's atoms and volume at 0 K. Springs kept the hot anions from pairing. So fast a quench leaves more disorder than a real glass has, and the composition may really crystallise or unmix.", "cell": "Number 4 of 6. One cell's values scatter about the glass's.", "atoms_in_the_cell": {"Hf": 33, "N": 18, "O": 45, "Sc": 4}, "structure": {"method": "A learned potential's quench, last relaxed in r²SCAN+rVV10 by our DFT code.", "cubic_cell_side_angstrom": 10.651, "positions_angstrom": {"Hf": [[2.94, 3.14, 7.75], [8.44, 6.69, 7.72], [9.07, 7.19, 0.44], [4.86, 10.54, 2.07], [5.07, 1.13, 4.94], [6.05, 4.76, 8.88], [10.16, 4.56, 8.98], [3.14, 5.17, 10.56], [5.75, 4.24, 5.67], [0.08, 5.15, 2.3], [1.9, 0.43, 3.57], [4.05, 8.5, 4.47], [0.52, 3.06, 5.81], [9.81, 9.82, 6.08], [3.9, 7.16, 7.61], [10.14, 7.82, 3.57], [7.61, 4.82, 1.88], [10.53, 1.23, 8.55], [5.71, 1.15, 8.34], [10.33, 10.21, 1.14], [3.1, 3.5, 3.25], [3.15, 10.52, 9.97], [2.32, 8.17, 1.68], [1.16, 2.67, 0.41], [1.05, 8.17, 9.18], [7.17, 8.4, 2.86], [5.81, 7.92, 10.57], [5.35, 2.85, 0.79], [1.17, 6.28, 6.0], [8.34, 2.11, 3.53], [5.01, 5.97, 2.91], [8.2, 9.57, 9.01], [2.26, 10.55, 6.98]], "N": [[5.87, 10.05, 3.92], [7.64, 7.61, 9.62], [1.85, 4.35, 6.43], [4.07, 1.72, 3.12], [1.73, 4.01, 9.48], [3.72, 0.96, 8.25], [8.72, 6.44, 2.87], [6.96, 2.61, 2.02], [4.77, 6.43, 9.5], [0.43, 9.85, 7.87], [8.32, 8.68, 7.16], [3.25, 9.68, 2.86], [6.46, 6.78, 1.52], [1.43, 1.79, 7.16], [1.74, 4.14, 1.7], [0.24, 5.71, 4.23], [3.38, 7.07, 2.99], [4.3, 4.44, 1.61]], "O": [[6.8, 4.85, 3.84], [1.88, 6.76, 7.94], [0.42, 7.11, 1.72], [10.01, 2.84, 10.23], [9.25, 0.43, 10.17], [4.24, 4.7, 4.39], [4.31, 2.68, 6.12], [4.44, 3.59, 9.47], [9.37, 5.17, 0.54], [10.18, 6.63, 9.22], [5.09, 8.37, 6.56], [2.25, 6.95, 10.61], [0.08, 8.06, 5.52], [6.5, 3.11, 7.51], [9.0, 8.8, 1.85], [4.71, 5.25, 7.16], [4.09, 9.06, 0.48], [8.77, 0.58, 7.69], [2.88, 7.41, 5.72], [9.08, 0.91, 2.08], [6.24, 9.97, 9.15], [1.1, 1.09, 1.78], [9.97, 5.67, 6.87], [0.71, 9.38, 2.81], [1.5, 1.11, 9.83], [4.22, 1.13, 0.48], [6.33, 0.45, 6.55], [8.91, 0.8, 5.09], [6.47, 9.5, 1.31], [6.64, 1.86, 10.0], [9.92, 8.81, 10.21], [8.49, 8.81, 4.46], [9.83, 2.98, 7.62], [3.48, 10.48, 5.35], [7.28, 5.72, 6.33], [5.84, 7.47, 4.19], [0.93, 10.58, 5.25], [8.15, 4.92, 8.76], [1.52, 2.46, 4.14], [9.3, 3.69, 2.63], [1.51, 9.48, 0.16], [2.96, 9.03, 8.47], [6.66, 4.38, 0.12], [6.69, 2.45, 4.88], [9.13, 3.37, 5.16]], "Sc": [[8.09, 2.1, 6.52], [8.27, 1.97, 0.45], [8.72, 5.32, 4.8], [6.74, 9.17, 5.82]]}}, "density": {"method": "The volume that VASP's r²SCAN+rVV10 gave after the learned potential's quench.", "known_error": "It was 4% from the measured density (root mean square) in 45 oxide glasses and dense films.", "g_per_cm3": 9.68}, "thermal_conductivity": {"method": "Calculated by the harmonic theory of Allen and Feldman, in r²SCAN+rVV10 without spin, by our plane-wave PAW DFT code. That relaxed the cell's atoms again at its volume, to 0.003 eV/Å, and found its force constants by perturbation theory, at 500 eV and Γ. They were interpolated to 4×4×4 wavevectors, with the long-ranged forces of the Born charges. A mode's diffusivity sums its couplings to the others by the heat flux, and we gave that sum's delta function a Gaussian's standard deviation of 1.1 meV, which is four spacings of the lower half of the modes. The modes have Bose–Einstein statistics, and the structure is frozen at every temperature. Anharmonicity, the long free paths of sound waves, any electrons' heat and a film's interfaces are left out.", "known_error": "It usually reads low, and it failed its check on films. For about 55 bulk oxide glasses at room temperature, it gave a median 0.8 of the measured value, and 0.65 to 1.1 for eight in ten. About a quarter of those were measured as diffusivities, which we multiplied by our own heat capacities. For 19 oxide and nitride films the median was 0.8 too, but that range was 0.5 to 1.6, and it predicted the changes between one laboratory's films no better than assuming none. In–Zn and In–Ga–Zn oxides read 0.45 to 0.75, and no oxide of Hf or Zr could be checked. Other temperatures are nearly unchecked, and the cold values can be much lower still, as Si₃N₄'s was at 100 K.", "at_300_k_w_per_m_k": 0.918, "along_x_y_and_z_at_300_k_w_per_m_k": [0.859, 0.943, 0.953], "by_temperature_w_per_m_k": {"100 K": 0.446, "150 K": 0.619, "200 K": 0.752, "250 K": 0.849, "300 K": 0.918, "400 K": 1.01, "500 K": 1.05, "600 K": 1.08}}, "dielectric_response": {"method": "Perturbation theory in r²SCAN+rVV10 by our DFT code, on a shifted 2×2×2 mesh, with the ions' part from the harmonic modes at Γ. One soft mode can dominate that part in a cell.", "known_error": "These weren't themselves checked against measurements. In 356 oxide cells both constants were a median 2% above those of a method in VASP, whose static constant erred by about 25% against measured oxides. That one was 1.6 to 1.8 times too high for five of nine films with much La or Zr, and only 0.4 to 0.6 of the four highest measured constants, those of Nb₂O₅, SrTa₂O₆, LaLuO₃ and a bismuth borate.", "electronic_dielectric_constant": 5.55, "static_dielectric_constant": 27.1, "mean_born_charges_e": {"Hf": 4.97, "N": -3.25, "O": -2.69, "Sc": 3.87}}, "notes_on_the_results": {"remarks": ["1 of the 6 melts showed Bragg peaks at first, and ended amorphous only when cooled again, faster."]}, "run_times": ["r²SCAN+rVV10 relaxation, perturbation theory with a field and Allen–Feldman sums in our DFT code (100 atoms): 877 s on 16 vCPUs (AMD EPYC)."]}